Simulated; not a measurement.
{"formula": "Ni12AlSn3", "space_group": "P4/mmm", "property": "electric field gradients and quadrupole couplings", "method": {"name": "r²SCAN", "program": "our DFT code", "known_error": "In our tests on 74 crystals, none a known magnet or with a U, 83 quadrupole couplings lay typically 10% from the measured ones, but small ones can be far off, and in four salts with nearly degenerate d orbitals Fe's Mössbauer splittings were mostly 1.6 to 3 times too large."}, "notes": ["The gradients are for atoms at rest. Vzz is the tensor's principal value of largest size. A coupling is the size of eQVzz/h, for the isotope's tabulated quadrupole moment Q (Stone, IAEA, INDC(NDS)-0833, 2021). A site's number counts its element's sites in the structure's order.", "Spin–orbit coupling is left out, which can move the gradients at and beside Sn. In our tests it moved some heavy elements' by next to nothing, and Bi's in Bi₂Se₃ by over half.", "The gradients are those of the magnetic state, whose order, uneven filling of the orbitals or slight distortion can give a site a gradient or an asymmetry that the structure's symmetry forbids. Where it makes a site's atoms differ, the largest is given. An NQR line leaves out the hyperfine field of that order, which would split it."], "caution": "Some of these results are doubtful; see the notes after them.", "structure": {"cell": {"a": 3.659, "c": 14.531}, "sites": [["Ni", "1a", 0, 0, 0], ["Ni", "1b", 0, 0, 0.5], ["Ni", "2g", 0, 0, 0.2447], ["Ni", "4i", 0, 0.5, 0.115], ["Ni", "4i", 0, 0.5, 0.372], ["Al", "1c", 0.5, 0.5, 0], ["Sn", "1d", 0.5, 0.5, 0.5], ["Sn", "2h", 0.5, 0.5, 0.2438]], "relaxed_in": "r²SCAN", "starting_structure": "a calculated one from the Alexandria database"}, "values": {"sites": {"Ni1": {"Vzz_1e21_V_per_m2": -0.67, "asymmetry": 0.0, "isotope": "61Ni", "quadrupole_coupling_size_MHz": 2.61, "highest_NQR_line_MHz": 1.31}, "Ni2": {"Vzz_1e21_V_per_m2": -4.09, "asymmetry": 0.0, "isotope": "61Ni", "quadrupole_coupling_size_MHz": 16.0, "highest_NQR_line_MHz": 8.0}, "Ni3": {"Vzz_1e21_V_per_m2": -3.81, "asymmetry": 0.0, "isotope": "61Ni", "quadrupole_coupling_size_MHz": 14.9, "highest_NQR_line_MHz": 7.46}, "Ni4": {"Vzz_1e21_V_per_m2": -2.44, "asymmetry": 0.02, "isotope": "61Ni", "quadrupole_coupling_size_MHz": 9.57, "highest_NQR_line_MHz": 4.78}, "Ni5": {"Vzz_1e21_V_per_m2": -4.08, "asymmetry": 0.07, "isotope": "61Ni", "quadrupole_coupling_size_MHz": 16.0, "highest_NQR_line_MHz": 7.99}, "Al": {"Vzz_1e21_V_per_m2": -0.01}, "Sn1": {"Vzz_1e21_V_per_m2": 0.25, "asymmetry": 0.0}, "Sn2": {"Vzz_1e21_V_per_m2": 1.6, "asymmetry": 0.0}}}, "ground_state": {"method": "r²SCAN", "program": "our DFT code", "energy_above_hull_meV_per_atom": 10, "magnetic_order": "ferromagnetic", "kind_of_order_is_decided_in_this_method": false}, "notes_on_the_results": {"notes": ["By Löwdin's projections, Al's p orbital along the axis of Vzz holds 0.83 electrons, and the two across it 0.85 each on average. These counts move charge from anions to cations, so they compare only between sites with like neighbours, and to about 0.03 electron. In our tests an imbalance of under 0.2 electron followed the gradient poorly.", "The gradient at Ni1, Ni2, Ni3, Ni4 and Ni5 is less sure than the known error says. In our repeats of gradients over 0.3 × 10²¹ V/m² that passed our other checks, our DFT code's and VASP's sizes differed by over a quarter at 17 of 48 sites of Ni and 12 of 44 of Ir, against 4% of all others.", "At Ni1, Ni2, Ni3, Ni4, Ni5, Sn1 and Sn2, a coarser mesh of k-points may change the gradient by up to a quarter, or by 0.04 × 10²¹ V/m² where it is small.", "At Al the asymmetry comes out as 0.00, with Vzz along c, and 27Al's coupling and highest NQR line as 0.024 and 0.007 MHz. Only Vzz is given as a value, and it shows only that the gradient is near zero, since in a metal so small a one may be mostly the k-mesh's noise.", "The remaining notes are on the crystal's structure and ground state.", "The magnetic order is undecided, since the lowest states are too close to rank with confidence. DFT often gives a metal weak moments that the real one lacks, so this one's may not be real."]}, "run_times": {"this_property": ["Our DFT code, r²SCAN single point with electric field gradients, 2 runs (16 atoms, spin-polarised): 36 s (484 k-points) and 2.0 min (972 k-points) on 16 vCPUs (AMD EPYC).", "Our DFT code, r²SCAN single point (16 atoms, 1,296 k-points, spin-polarised): 2.4 min on 16 vCPUs (AMD EPYC).", "Together these used 81 vCPU-minutes."]}}